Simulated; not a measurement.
{"formula": "CsAcCoO4", "space_group": "P2_1/m", "property": "relaxed structure and formation energy", "method": {"name": "r²SCAN+U (U = 2.3 eV on Co)", "program": "dft", "known_error": "On oxides and halides with a U in our tests, it missed measured formation enthalpies by 0.03 eV per atom and volumes by 1% on average."}, "notes": ["A learned potential took the relaxation's first steps, and DFT finished it. No distortion of lower symmetry was looked for, except any that an order of spins or orbitals brings, so the crystal may be unstable against one.", "The values with spin–orbit coupling rest on a further run, with no atom moved and the spins started along c. All the others leave it out.", "The hull is built from a list of measured and predicted phases of these elements, in the same method. Most of those were relaxed by a learned potential and then loosely by DFT, which in a few left the potential's cell as it was.", "The energies of the metals with a U, and of O₂, F₂ and Cl₂, each have a shift that is fitted to measured formation enthalpies.", "A label such as O1 counts that element's sites, in the structure's order.", "The formation energy is relative to bcc Cs, Co's fitted energy, fcc Ac and O₂'s fitted energy.", "Our list of phases has no other structure of this formula, so none was compared.", "Actinium has no stable isotope, so this crystal is radioactive.", "Its gap is called direct or indirect in the zone of the magnetic cell, which is twice as large as the crystal's primitive cell and folds its bands.", "In our tests on oxides, the gap in r²SCAN with a U missed measured ones by 0.5 eV on average, and was about as often too wide as too narrow.", "r²SCAN+U can choose the wrong magnetic order, or give one to a crystal that really has none."], "values": {"formation_energy_eV_per_atom": -2.117, "energy_above_hull_meV_per_atom": 74, "band_gap_eV": 1.89, "gap_is_direct": false, "least_direct_gap_eV": 1.9, "density_g_per_cm3": 5.65, "volume_Å3_per_atom": 20.28, "magnetic_order": "antiferromagnetic", "kind_of_order_is_decided_in_this_method": true, "net_moment_μB_per_formula_unit": 0.0, "formation_energy_with_spin_orbit_eV_per_atom": -2.115, "band_gap_with_spin_orbit_eV": 1.87, "dimensions_of_bonding": 3, "is_polar": false, "nearest_neighbours_Å": {"Co–O": 1.78, "Ac–O": 2.51, "Cs–O": 3.15}, "neighbours": {"Cs": "8 O at 3.15 to 3.50 Å", "Co": "4 O (1 at 1.78 and 3 at 1.80 Å) [CoO₄ tetrahedron, angles 101 to 118°]", "Ac": "8 O (6 at 2.51 to 2.61 and 2 at 3.14 Å)", "O1": "1 Co at 1.78 Å, 1 Ac at 2.53 Å and 3 Cs (2 at 3.15 and 1 at 3.27 Å)", "O2": "1 Co at 1.80 Å, 3 Ac (1 at 2.56 and 2 at 3.14 Å) and 1 Cs at 3.20 Å", "O3": "1 Co at 1.80 Å, 2 Ac at 2.51 and 2.61 Å and 2 Cs at 3.22 and 3.50 Å"}, "shortest_distances_of_other_pairs_Å": {"Co–Ac": 3.2, "Cs–Co": 3.7}, "lowest_mixture_of_other_formulas": [{"formula": "Cs2CoO3", "space_group": "Cmce", "share_of_atoms": 0.429, "formation_energy_eV_per_atom": -1.397, "structure_is_from": "the Materials Project"}, {"formula": "AcCoO3", "space_group": "C2/c", "share_of_atoms": 0.357, "formation_energy_eV_per_atom": -2.548, "structure_is_by_analogy": true}, {"formula": "Ac2O2(O2)", "space_group": "C2/m", "share_of_atoms": 0.214, "formation_energy_eV_per_atom": -3.186, "structure_is_by_analogy": true}], "energy_above_that_mixture_meV_per_atom": 74}, "structure": {"cell": {"a": 6.199, "b": 5.858, "c": 8.138, "beta": 106.1}, "sites": [["Cs", "2e", 0.2219, 0.25, 0.4328], ["Co", "2e", 0.728, 0.25, 0.8322], ["Ac", "2e", 0.2655, 0.25, 0.9435], ["O", "2e", 0.9105, 0.25, 0.6982], ["O", "2e", 0.9112, 0.25, 0.0465], ["O", "4f", 0.4602, 0.5126, 0.1821]], "relaxed_in": "r²SCAN+U (U = 2.3 eV on Co)", "before_relaxation": {"source": "a calculated one from the Alexandria database", "space_group": "P2_1/m", "cell": {"a": 6.214, "b": 5.946, "c": 8.238, "beta": 105.99}, "sites": [["Cs", "2e", 0.2171, 0.25, 0.4277], ["Co", "2e", 0.7316, 0.25, 0.8355], ["Ac", "2e", 0.2684, 0.25, 0.9449], ["O", "2e", 0.915, 0.25, 0.7019], ["O", "2e", 0.9166, 0.25, 0.0471], ["O", "4f", 0.4575, 0.5146, 0.1787]]}}, "notes_on_the_results": {"notes": ["Through its 4 O, Co shares edges with 4 Ac. Through its 8 O, Ac shares edges with 4 Co and 4 Ac, and corners with 2 Ac. That count leaves out Cs.", "Occupations of the d shells' natural orbitals, out of 1 for each spin, with U = 2.3 eV on Co: Co, majority 1.00 × 2, 0.99 × 3 and minority 0.45 × 2, 0.41, 0.32 × 2."]}, "run_times": {"relaxation_and_ground_state": ["The learned potential PET-OMat, first guess at the structure, which DFT may not use (14 atoms): 10 s on 4 vCPUs (AMD EPYC).", "r²SCAN+U single point, 8 runs (14 atoms): from 21 s (36 k-points, light settings) to 7.2 min (36 k-points, spin-polarised) on 4 vCPUs (Intel Xeon), summing to 13 min.", "r²SCAN+U single point, 11 runs (spin-polarised): from 14 s (28 atoms, 18 k-points, light settings) to 4.2 min (28 atoms, 80 k-points) on 16 vCPUs, summing to 9.6 min.", "r²SCAN+U relaxation, 2 runs (14 atoms, 36 k-points, spin-polarised): 76 s (7 steps) and 2.9 min (10 steps) on 16 vCPUs (Intel Xeon).", "r²SCAN+U search for the lowest filling of the orbitals (14 atoms, 12 k-points, spin-polarised, light settings): 89 s on 4 vCPUs (Intel Xeon).", "r²SCAN+U single point with band energies, 3 runs (28 atoms, spin-polarised): from 61 s (12 k-points, bands at 15 k-points) to 3.9 min (80 k-points, bands at 101 k-points) on 16 vCPUs, summing to 7.7 min.", "r²SCAN+U+SOC single point with band energies (28 atoms, 12 k-points, bands at 15 k-points): 12 min on 16 vCPUs (Intel Xeon).", "Together these used 9.7 vCPU-hours."]}}